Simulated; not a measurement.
{"material": "amorphous SiO₂/largely crystalline HfO₂ with an oxide layer of 75% Ge and 25% Pr", "family": "dipole layers between amorphous silica and largely crystalline hafnia", "design": {"dopant": "Ge", "codopant": "Pr", "share": 25}, "added_cations_1e14_per_cm2": {"Ge": 5.44, "Pr": 1.81}, "method": "Learned potentials made this structure. NEP89 quenched the two films, and PET-MAD relaxed them, and then, with every mass set to 25 u, melted the middle of the stack at 5000 K, held it at 3200 K for 4.5 ps, cooled it to 1400 K in 9 ps and then to 100 K, and relaxed it. r²SCAN in our DFT code at 500 eV (PAW, Γ point, dipole correction) then relaxed it for up to 12 steps, towards 0.12 eV/Å. Atoms tagged 0 stayed where the potentials put them, and those tagged 2 moved as one body. The undoped stacks' and crystalline oxides' values were calculated beforehand in our DFT code, with the same PAW files. A threshold shift is the vacuum step of a blank, which is the same stack with a layer of HfO₂, less this stack's. The learned potential is poor for open 4f shells, so it melted La in place of Pr, and only the DFT relaxation tells the two apart. There Pr is trivalent, with its 4f electrons held in the core, so their levels are left out of the gap.", "check_against_measurements": "This method missed its check: for six elements, differences between mean shifts were 0.32 V off, where 0.25 was allowed and predicting no change gives 0.44. That supports a large change's direction, and not its size. The other quantities are unchecked. No measured shift was compared for Ge. No measured shift was compared for Pr.", "limits": "There is no silicon channel, gate metal or fixed charge, and the layer was put at the interface by hand. The potentials have no explicit long-range electrostatics. PET-MAD's energies favour large dipoles more than r²SCAN's do, so it probably exaggerates differences between layers. The slab's free faces can set its gap. The melt's height is fixed by an assumed volume for each oxide, which the added thickness mostly repeats.", "note": "This is one small glass. Its step scatters from glass to glass by 0.6 to 1.2 V, depending on the layer, so only the mean of many is a prediction. A state's shares are as our DFT code divides it among the atoms, and another division would give other shares.", "caution": "Some of these results are doubtful; see the notes after them.", "zero_of_the_shifts": "The blank only adds HfO₂ to HfO₂, which should shift nothing, yet its vacuum step lies 0.26 ± 0.05 V from that of the stack with no layer, for an unknown cause. So the zero of these shifts is unsure by about that much, and those from the blank were mostly more negative than the measured ones. This layer's mean shift is negative from the blank and positive from the stack with no layer, so the calculation doesn't show which way it moves a threshold.", "threshold_shift_of_all_cells_V": {"mean": -0.194, "standard_error": 0.071, "cells": 126, "mean_from_the_stack_with_no_layer": 0.079}, "r2SCAN": {"vacuum_step_hafnia_less_silica_eV": -1.483, "slab_gap_eV": 4.15, "highest_filled_state_shares": {"O": 0.94, "Si": 0.0, "Hf": 0.06, "Ge": 0.0, "Pr": 0.0}, "lowest_empty_state_shares": {"O": 0.55, "Si": 0.01, "Hf": 0.21, "Ge": 0.22, "Pr": 0.02}, "threshold_shift_V": -0.412, "largest_force_left_eV_per_angstrom": 0.083, "dopants": {"Ge": {"effective_coordination_number": 4.25, "oxygen_bond_angstrom": 1.782, "share_of_its_oxygens_on_Si": 0.29, "share_of_its_oxygens_on_Hf": 0.52}, "Pr": {"effective_coordination_number": 3.88, "oxygen_bond_angstrom": 2.356, "share_of_its_oxygens_on_Si": 0.62, "share_of_its_oxygens_on_Hf": 0.12}}, "Si_O_Si_bridges": 43, "oxygens_on_one_Si": 11, "O_O_bonds": 0}, "structure_from_the_learned_potentials": {"cell_angstrom": [10.5, 10.5, 29.0], "elements": "O O O O Si Si O Si Si Si Si O O Si O O O O Si O O O Si O O O Si Si O Si Si Si Si O O O O Si O O O Si O Si O O O O Si O O O O O O Si Si O Si O O O O O Si O O O O Si O O Hf O O O O O O O O O O O O O O Hf O Hf O Hf O O Hf O O O O O Hf Hf O Hf O O O O O Hf O Hf Hf Hf O Hf O Hf O Hf O O O O O O Hf Hf Hf O Hf O O O Hf Hf Hf O O O O Hf Hf O Ge O O O O O Ge Ge Ge O O Pr O O Pr O O O O Ge O Ge O", "tags": "11100110101111110100100100100100010101110111101110000011010011101010010111211112112221122211221212112121222222211222121212121112221211212112111211111111111111111111111", "positions_angstrom": [[1.596, 5.368, 11.092], [9.848, 1.401, 16.017], [2.297, 6.346, 16.385], [1.158, 9.436, 7.166], [10.282, 9.322, 7.972], [8.256, 8.351, 12.117], [2.74, 9.819, 13.165], [3.871, 9.848, 6.48], [1.641, 1.948, 10.786], [7.702, 5.45, 6.432], [3.416, 0.401, 9.266], [3.562, 7.129, 10.102], [0.709, 7.008, 9.353], [0.276, 8.095, 10.464], [4.933, 8.731, 12.623], [0.254, 2.783, 10.715], [6.388, 6.367, 6.232], [2.894, 2.765, 11.333], [8.786, 3.986, 8.825], [4.925, 8.612, 6.31], [10.223, 4.663, 9.09], [4.45, 1.598, 8.802], [5.206, 7.167, 6.993], [8.978, 1.878, 12.544], [5.641, 7.363, 8.558], [8.546, 9.056, 5.392], [5.522, 7.215, 12.313], [4.771, 2.083, 7.288], [7.656, 3.997, 5.697], [1.048, 5.444, 9.539], [1.164, 9.407, 5.554], [3.706, 4.853, 7.888], [9.131, 0.048, 5.795], [4.822, 4.906, 9.061], [3.899, 6.18, 6.953], [8.286, 3.416, 10.3], [9.299, 10.493, 7.425], [9.385, 3.07, 11.511], [4.882, 0.942, 12.678], [6.884, 7.822, 11.544], [9.624, 7.906, 7.512], [8.945, 0.395, 13.267], [6.115, 6.574, 13.73], [9.942, 4.912, 13.873], [3.808, 10.197, 10.663], [0.422, 7.996, 5.146], [1.172, 0.723, 11.719], [5.521, 5.962, 11.176], [4.966, 6.408, 9.716], [3.931, 3.467, 7.057], [6.352, 2.299, 7.156], [4.395, 0.877, 6.245], [0.125, 0.099, 5.089], [2.744, 9.601, 5.296], [8.219, 7.877, 18.31], [1.41, 0.232, 13.204], [9.46, 7.758, 5.876], [8.334, 9.96, 12.1], [7.792, 2.586, 6.503], [8.871, 6.288, 5.656], [8.404, 7.87, 13.676], [0.834, 5.696, 14.056], [9.433, 7.688, 11.241], [8.246, 1.367, 5.513], [4.123, 10.096, 12.288], [8.867, 2.793, 7.714], [1.998, 1.197, 9.373], [2.251, 5.004, 8.587], [7.91, 5.144, 8.037], [7.565, 6.776, 14.506], [3.472, 9.816, 8.068], [10.495, 9.422, 9.57], [1.629, 2.697, 18.763], [3.9, 0.388, 18.032], [1.507, 9.566, 23.908], [4.733, 2.06, 16.108], [3.233, 7.82, 18.186], [3.555, 4.33, 15.015], [6.152, 9.941, 19.679], [6.749, 6.068, 23.911], [4.228, 9.522, 15.594], [3.161, 2.4, 20.19], [1.821, 7.815, 22.092], [9.565, 9.571, 23.859], [9.561, 6.075, 23.866], [5.67, 4.887, 16.664], [7.587, 2.488, 16.412], [5.602, 0.818, 23.48], [4.352, 4.325, 21.898], [8.194, 6.071, 22.389], [8.884, 9.59, 20.268], [4.515, 7.754, 19.719], [4.352, 0.818, 21.894], [7.077, 4.32, 22.096], [6.855, 6.166, 17.751], [7.076, 0.819, 22.095], [5.6, 5.861, 19.382], [4.308, 6.078, 23.857], [8.387, 4.862, 17.942], [3.165, 6.202, 20.209], [5.606, 4.319, 23.483], [4.754, 0.907, 19.842], [7.076, 7.82, 22.098], [4.467, 4.225, 19.781], [1.825, 0.818, 22.091], [9.604, 0.819, 21.905], [9.563, 2.569, 23.86], [6.75, 9.57, 23.911], [1.822, 4.322, 22.086], [2.94, 9.567, 22.375], [4.308, 9.57, 23.848], [9.553, 0.997, 19.73], [2.105, 9.585, 18.362], [0.359, 0.817, 23.486], [9.603, 4.322, 21.906], [5.601, 7.819, 23.484], [1.026, 0.66, 19.1], [0.36, 4.318, 23.487], [0.501, 3.011, 20.298], [0.357, 7.816, 23.49], [8.517, 0.11, 17.97], [1.506, 6.064, 23.91], [6.498, 10.377, 16.81], [1.506, 2.571, 23.903], [5.796, 8.037, 18.099], [9.862, 2.592, 18.283], [9.259, 3.516, 16.665], [2.942, 6.069, 22.378], [8.192, 9.57, 22.388], [4.309, 2.57, 23.848], [9.459, 4.275, 19.784], [6.75, 2.569, 23.907], [2.94, 4.334, 18.476], [1.708, 1.425, 14.275], [8.194, 2.569, 22.386], [1.702, 4.595, 15.609], [2.941, 2.571, 22.373], [5.597, 2.639, 19.451], [10.414, 10.239, 13.668], [9.604, 7.816, 21.905], [0.3, 5.883, 19.733], [1.842, 6.183, 18.432], [9.578, 7.64, 19.81], [4.351, 7.818, 21.896], [7.127, 9.34, 18.299], [0.598, 4.72, 17.391], [7.044, 7.154, 15.964], [3.744, 6.613, 12.852], [10.309, 3.688, 14.916], [1.467, 8.136, 11.572], [5.14, 3.661, 15.465], [1.075, 1.12, 15.872], [8.097, 0.815, 16.271], [3.337, 9.544, 20.192], [1.763, 2.518, 16.674], [4.14, 7.327, 15.332], [9.518, 4.424, 12.401], [0.746, 8.145, 18.734], [5.026, 3.057, 11.975], [1.556, 10.094, 16.526], [8.58, 5.488, 14.624], [8.351, 2.538, 20.314], [7.982, 0.292, 14.578], [2.583, 6.77, 11.553], [5.942, 3.553, 13.953], [4.786, 0.38, 16.454], [8.352, 6.038, 20.316]]}, "structure_after_r2SCAN": {"cell_angstrom": [10.5, 10.5, 29.0], "elements": "O O O O Si Si O Si Si Si Si O O Si O O O O Si O O O Si O O O Si Si O Si Si Si Si O O O O Si O O O Si O Si O O O O Si O O O O O O Si Si O Si O O O O O Si O O O O Si O O Hf O O O O O O O O O O O O O O Hf O Hf O Hf O O Hf O O O O O Hf Hf O Hf O O O O O Hf O Hf Hf Hf O Hf O Hf O Hf O O O O O O Hf Hf Hf O Hf O O O Hf Hf Hf O O O O Hf Hf O Ge O O O O O Ge Ge Ge O O Pr O O Pr O O O O Ge O Ge O", "tags": "11100110101111110100100100100100010101110111101110000011010011101010010111211112112221122211221212112121222222211222121212121112221211212112111211111111111111111111111", "positions_angstrom": [[1.617, 5.406, 11.087], [9.804, 1.86, 15.861], [2.229, 6.897, 16.247], [1.158, 9.436, 7.166], [10.282, 9.322, 7.972], [8.202, 8.535, 12.015], [2.716, 10.009, 13.178], [3.871, 9.848, 6.48], [1.638, 2.0, 10.722], [7.702, 5.45, 6.432], [3.399, 0.415, 9.257], [3.557, 7.174, 10.085], [0.703, 7.028, 9.366], [0.248, 8.138, 10.448], [4.886, 8.877, 12.766], [0.278, 2.889, 10.722], [6.388, 6.367, 6.232], [2.906, 2.803, 11.246], [8.786, 3.986, 8.825], [4.925, 8.612, 6.31], [10.222, 4.685, 9.068], [4.45, 1.598, 8.802], [5.206, 7.167, 6.993], [9.007, 2.06, 12.573], [5.641, 7.363, 8.558], [8.546, 9.056, 5.392], [5.47, 7.363, 12.303], [4.771, 2.083, 7.288], [7.656, 3.997, 5.697], [1.048, 5.463, 9.534], [1.164, 9.407, 5.554], [3.706, 4.853, 7.888], [9.131, 0.048, 5.795], [4.796, 4.925, 9.102], [3.899, 6.18, 6.953], [8.284, 3.466, 10.308], [9.299, 10.493, 7.425], [9.415, 3.211, 11.512], [4.921, 1.07, 12.605], [6.77, 8.083, 11.502], [9.624, 7.906, 7.512], [8.955, 0.558, 13.239], [6.106, 6.788, 13.726], [9.955, 5.221, 13.754], [3.778, 10.229, 10.674], [0.422, 7.996, 5.146], [1.144, 0.764, 11.631], [5.576, 6.08, 11.18], [4.962, 6.445, 9.727], [3.931, 3.467, 7.057], [6.352, 2.299, 7.156], [4.395, 0.877, 6.245], [0.125, 0.099, 5.089], [2.744, 9.601, 5.296], [8.163, 8.438, 18.177], [1.385, 0.42, 13.158], [9.46, 7.758, 5.876], [8.37, 10.141, 12.04], [7.792, 2.586, 6.503], [8.871, 6.288, 5.656], [8.422, 8.044, 13.554], [0.786, 6.107, 13.902], [9.338, 7.798, 11.139], [8.246, 1.367, 5.513], [4.11, 10.237, 12.301], [8.867, 2.793, 7.714], [1.986, 1.233, 9.313], [2.251, 5.004, 8.587], [7.91, 5.144, 8.037], [7.568, 7.026, 14.448], [3.472, 9.816, 8.068], [10.521, 9.466, 9.554], [1.571, 3.308, 18.554], [3.842, 0.935, 17.889], [1.466, 10.153, 23.75], [4.676, 2.566, 15.972], [3.186, 8.396, 18.038], [3.554, 4.869, 14.964], [6.042, 10.424, 19.544], [6.709, 6.655, 23.752], [4.194, 10.019, 15.478], [3.112, 2.987, 20.025], [1.781, 8.403, 21.933], [9.524, 10.158, 23.7], [9.52, 6.662, 23.707], [5.705, 5.363, 16.525], [7.541, 2.942, 16.169], [5.561, 1.405, 23.321], [4.311, 4.912, 21.74], [8.153, 6.659, 22.23], [8.822, 10.166, 20.13], [4.477, 8.339, 19.55], [4.311, 1.406, 21.735], [7.037, 4.907, 21.937], [6.843, 6.671, 17.669], [7.036, 1.407, 21.936], [5.535, 6.421, 19.254], [4.267, 6.665, 23.698], [8.381, 5.38, 17.772], [3.107, 6.786, 20.056], [5.565, 4.907, 23.324], [4.685, 1.466, 19.69], [7.035, 8.407, 21.939], [4.425, 4.768, 19.624], [1.784, 1.405, 21.933], [9.563, 1.407, 21.746], [9.523, 3.157, 23.701], [6.71, 10.157, 23.752], [1.782, 4.909, 21.927], [2.899, 10.155, 22.216], [4.268, 10.158, 23.69], [9.513, 1.565, 19.567], [2.043, 10.158, 18.229], [0.318, 1.405, 23.328], [9.562, 4.909, 21.748], [5.561, 8.406, 23.325], [0.969, 1.24, 18.943], [0.319, 4.906, 23.328], [0.469, 3.618, 20.105], [0.316, 8.404, 23.331], [8.456, 0.639, 17.85], [1.465, 6.652, 23.751], [6.432, 10.914, 16.705], [1.466, 3.159, 23.744], [5.742, 8.547, 17.902], [9.79, 3.117, 18.108], [9.174, 4.0, 16.476], [2.902, 6.657, 22.219], [8.151, 10.157, 22.229], [4.268, 3.158, 23.689], [9.421, 4.844, 19.604], [6.71, 3.156, 23.748], [2.937, 4.913, 18.293], [1.653, 1.747, 14.07], [8.153, 3.156, 22.227], [1.708, 5.103, 15.526], [2.9, 3.158, 22.214], [5.554, 3.184, 19.303], [10.413, 10.425, 13.678], [9.564, 8.404, 21.746], [0.241, 6.471, 19.578], [1.802, 6.764, 18.311], [9.53, 8.223, 19.659], [4.31, 8.405, 21.737], [7.048, 9.872, 18.155], [0.621, 5.156, 17.334], [7.123, 7.57, 15.87], [3.759, 6.772, 12.787], [10.402, 4.065, 14.827], [1.419, 8.186, 11.574], [5.135, 4.148, 15.323], [1.03, 1.615, 15.695], [8.07, 1.263, 16.136], [3.273, 10.129, 20.05], [1.764, 2.995, 16.484], [4.154, 7.807, 15.208], [9.517, 4.618, 12.327], [0.697, 8.714, 18.598], [5.045, 3.156, 11.827], [1.511, 10.61, 16.39], [8.568, 5.708, 14.575], [8.32, 3.119, 20.16], [7.976, 0.508, 14.536], [2.554, 6.846, 11.526], [5.842, 3.912, 13.775], [4.726, 0.889, 16.314], [8.287, 6.614, 20.133]]}, "notes_on_the_results": {"known_limit": "Where our DFT code holds a lanthanide's 4f shell in the core, it uses pslibrary's PAW files with an added f projector. That projector was set by agreement with VASP, so a repeat in VASP isn't wholly independent. "}, "run_times": ["melt and quench of 2 cells with the learned potential PET-MAD, 64 runs (167 atoms): 2,354 to 7,652 s each on 4 vCPUs (AMD EPYC, Intel Xeon).", "r²SCAN relaxation in our DFT code, 128 runs (167 atoms): 115 to 1,089 s each on 16 vCPUs (AMD EPYC, Intel Xeon).", "HSE06 single point in our DFT code, 4 runs (167 atoms): 449 to 905 s each on 16 vCPUs (AMD EPYC, Intel Xeon)."]}